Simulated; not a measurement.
{"step": "SiF2I2* → SiFI2* + F*", "face": "Mo₃Si(110)", "about": "Part of a network of reactions for the thermal atomic layer deposition of Mo3Si on itself. The slab was cut from the crystal at rev-vdW-DF2's lattice (a = 4.891 Å), and is 6.7 Å thick, with its lowest 44% of atoms held and Si outermost. In rev-vdW-DF2 it had the lowest surface energy of 15 endings of 5 low-index faces that aren't polar, each in its smallest cell, at chemical potentials midway between those of the film's equilibria with its two neighbouring solids. In rev-vdW-DF2's tests of this slab with Cl, CO and an adatom, a finer k-mesh than the energies' moved an energy of adsorption by up to 0.008 eV (0.5%), a wider cell (where the site was the same) by 0.005 eV (0.3%), and more held layers by 0.05 eV (3.1%), where the percentages are of those energies' mean size.", "method": "Plane-wave PAW DFT in our DFT code. rev-vdW-DF2 made the structures and vibrations, from starts that learned potentials proposed, and r²SCAN+rVV10, optB88-vdW and RPBE are single points on those structures. optB88-vdW is close kin to rev-vdW-DF2, so their agreement shows little, and RPBE has no dispersion, so it binds large fragments too weakly. A star marks what is adsorbed. Each fragment is alone in its cell on a clean face, where a film that grows is crowded and rough. Energies are electronic, with no zero-point energy unless they say so. The slab is Mo48Si24, with its lowest 32 atoms held, in a cell of 1.35 nm² by 25 Å, with a dipole correction. Its k-mesh is 2×2 shifted for structures and 3×3 shifted for energies, which are extrapolated from a Gaussian smearing of 0.2 eV. Each energy had a search for lower electronic states. rev-vdW-DF2's also tested for a magnet, and the other methods have spin only where it found one. Wavenumbers are with the slab held still, so by the reduced mass the stretch of a bond to one of its atoms is too low, by up to about half where that atom is much the lighter. Reactants and products are each at their lowest found, and apart, from runs that aren't among those timed here. For a metal complex that any cycle doses, a whole silane, H2, O2, O3 and N2O, that is only among the forms in which it lands from the gas. Free molecules and solids were relaxed in rev-vdW-DF2 too, in cells and meshes of their own, and each method has one cutoff for them and the slab. Atoms count as bonded within 1.22 times the sum of their covalent radii plus 0.1 Å, and hollows of different stacking aren't told apart.", "search": "The learned potential PET-MAD began 18 scans and 40 guesses with the bonds half made, and refined the lowest, which it also tried at 24 other places. Another learned potential climbed from 32 copies of the lowest tops. DFT tried 2 of the lowest paths, and a lower one may exist. Moves between sites and conformers are taken to be faster than the step. One calculator jumped between all these structures, which is the likely cause of any warning on its trajectory's energy.", "known_errors": ["Against 15 barriers of small molecules on Ru, Rh, Ir and NiAl, derived from measurements (three are those of functionals that match molecular beams, one of them RPBE), the mean absolute error was 0.41 eV (46% of the mean size) in rev-vdW-DF2, 0.50 (55%) in r²SCAN+rVV10, 0.35 (39%) in optB88-vdW and 0.16 (18%) in RPBE. On average rev-vdW-DF2 put the 7 from the gas 0.56 eV (77%) too low, the 5 splittings on the surface 0.29 eV (31%) too low and the 3 recombinations 0.28 eV (22%) too high. In rev-vdW-DF2, 29 differences between them of over 0.2 eV (0.87 on average) were 58% off, and 86% had the right sign. So rev-vdW-DF2 missed our pass mark (0.2 eV and 25%, with differences under 50% off and 85% right in sign). RPBE met it. Trends between faces are barely tested. No measured case had a halogen, a precursor or a large ligand, or was on Mo or a silicide.", "A random 162 steps were searched again on PET-MAD alone, about three times as hard and from another seed. In rev-vdW-DF2 its top was over 0.1 eV lower (about 14% of a typical barrier) in 24, and that much higher in 11. Only 10 of the lower ones were converged saddles that lead to the products, and those were at most 0.5 eV lower.", "As a test of the program alone, VASP made r²SCAN+rVV10 single points on the same structures for 1099 steps of smaller fragments without spin. Its barriers differed from our DFT code's by a mean 0.004 eV (0.6% of their mean size), and by at most 0.03."], "outcome": "The top is a saddle that was converged on DFT's forces, with a negative curvature along its mode. DFT relaxations from its two sides gave the structures before and after it. Those could stop at 0.05 eV/Å, so either may be a shelf and no true minimum.", "top_above_the_reactants_eV": {"rev-vdW-DF2": 1.28, "r²SCAN+rVV10": 1.52, "optB88-vdW": 1.25, "RPBE": 1.4, "range": "0.27 eV, 20% of their mean size (0.27 eV without RPBE)"}, "top_above_the_free_molecule_eV": {"rev-vdW-DF2": -0.42, "r²SCAN+rVV10": -0.14, "optB88-vdW": -0.48, "RPBE": 0.89, "range": "1.37 eV, 284% of their mean size (0.34 eV without RPBE)", "signs": "differ, but only by RPBE's"}, "reaction_energy_eV": {"rev-vdW-DF2": -0.38, "r²SCAN+rVV10": -0.27, "optB88-vdW": -0.35, "RPBE": -0.41, "range": "0.14 eV, 40% of their mean size (0.11 eV without RPBE)", "signs": "agree"}, "rates": {"about": "By transition-state theory, at kT/h over the highest in free energy of the top and the two sides, with no tunnelling, diffusion or count of equivalent paths. Where two fragments meet, a constant is per site, and is to be multiplied by both coverages. The adsorbate's atoms vibrate harmonically on a rigid slab, with imaginary modes and those under 50 cm⁻¹ raised to that, which understates the entropy of what is loosely bound.", "°C": [200, 300, 400], "forward": {"rev-vdW-DF2_zero_point_change_to_the_top_eV": -0.04, "rev-vdW-DF2_prefactor_over_the_top_at_300_°C_per_s": "6.0e+12", "log10_rate_constant_per_s": {"rev-vdW-DF2": [-0.4, 1.9, 3.6], "r²SCAN+rVV10": [-3.0, -0.2, 1.8], "optB88-vdW": [-0.1, 2.2, 3.8], "RPBE": [-1.7, 0.8, 2.7], "range": [2.9, 2.4, 2.0], "range_without_RPBE": [2.9, 2.4, 2.0]}}, "backward": {"rev-vdW-DF2_zero_point_change_to_the_top_eV": -0.03, "rev-vdW-DF2_prefactor_over_the_top_at_300_°C_per_s": "5.2e+12", "log10_rate_constant_per_s": {"rev-vdW-DF2": [-4.7, -1.6, 0.5], "r²SCAN+rVV10": [-6.1, -2.8, -0.4], "optB88-vdW": [-4.1, -1.1, 1.0], "RPBE": [-6.4, -3.0, -0.6], "range": [2.3, 1.9, 1.6], "range_without_RPBE": [2.0, 1.7, 1.4]}}, "from_the_gas": {"about": "Of an ideal gas that is trapped at every collision, and then either leaves or takes this step, on 15 sites a nm².", "collisions_per_site_and_s_at_10_Pa": [4500.0, 4100.0, 3800.0], "log10_chance_per_collision": {"rev-vdW-DF2": [-0.3, -0.7, -1.0], "r²SCAN+rVV10": [-3.0, -3.1, -3.1], "optB88-vdW": [-0.1, -0.3, -0.6], "RPBE": [-13.9, -12.1, -10.8], "range": [13.8, 11.8, 10.2], "range_without_RPBE": [2.9, 2.8, 2.5]}}}, "in_rev-vdW-DF2": {"apart": {"SiF2I2*": "Si to 1 Si; I to 1 Mo (×2)", "F*": "F to 1 Si", "SiFI2*": "Si to 1 Mo and 1 Si; I to 1 Mo (×2)"}, "along_the_path": {"before": {"eV_against_the_top_on_the_structures_mesh": -1.29, "parting_F1–Si2_Å": 1.61, "bonded": "Si to 1 Si; I to 1 Mo (×2)"}, "top": {"eV_against_the_top_on_the_structures_mesh": 0.0, "parting_F1–Si2_Å": 2.65, "bonded": "F to 1 Mo; Si to 1 Si; I to 1 Mo (×2)"}, "after": {"eV_against_the_top_on_the_structures_mesh": -0.12, "parting_F1–Si2_Å": 3.69, "bonded": "F to 1 Mo; Si to 1 Si; I to 1 Mo (×2)"}}, "at_the_top": {"bonds_to_the_slab_Å": {"F1–Mo(s)": [2.01], "Si2–Si(s)": [2.45], "I4–Mo(s)": [2.94], "I5–Mo(s)": [2.94]}, "own_bonds_Å": {"Si2–F3": 1.61, "Si2–I4": 2.72, "Si2–I5": 2.72}, "bader_charge_e": -0.91, "bader_charges_e": {"F1": -0.7, "Si2": 1.32, "F3": -0.84, "I4": -0.35, "I5": -0.35}, "work_function_eV": {"clean": 4.7, "with_it": 5.07}, "d_band_centre_of_the_bonded_atoms_when_clean_eV": -0.28, "largest_move_of_a_slab_atom_Å": 0.26, "wavenumbers_cm-1": "120i 35 38 54 69 87 90 118 127 140 143 217 245 408 830", "structure_Å": "F1 0.00 0.00 1.52; Si2 1.48 2.09 2.23; F3 1.03 1.45 3.64; I4 0.18 4.46 2.42; I5 4.15 1.65 2.42; Mo(s) -0.28 -0.40 -0.43; Si(s) 2.04 2.88 -0.02; Mo(s) 0.46 4.89 -0.48; Mo(s) 4.46 2.06 -0.48"}}, "run_times": ["a search for a fragment's poses with the learned potential PET-MAD (77 atoms): 764 s on 16 vCPUs (AMD EPYC).", "a search for a step's saddles with the learned potential PET-MAD (77 atoms): 868 s on 16 vCPUs (AMD EPYC).", "rev-vdW-DF2 search for a saddle and its ends in our DFT code, with the learned potential PET-MAD choosing the steps (77 atoms): 844 s on 16 vCPUs (AMD EPYC).", "rev-vdW-DF2 relaxation of a slab in our DFT code (72 atoms): 31 s on 16 vCPUs (AMD EPYC).", "rev-vdW-DF2 single point on a slab in our DFT code, with a search for lower electronic states, 3 runs (72 to 77 atoms): 15 to 402 s each on 16 vCPUs (AMD EPYC).", "r²SCAN+rVV10 single point on a slab in our DFT code, with a search for lower electronic states, 2 runs (72 to 77 atoms): 108 to 332 s each on 16 vCPUs (AMD EPYC, Intel Xeon).", "optB88-vdW single point on a slab in our DFT code, with a search for lower electronic states, 2 runs (72 to 77 atoms): 43 to 58 s each on 16 vCPUs (AMD EPYC).", "RPBE single point on a slab in our DFT code, with a search for lower electronic states, 2 runs (72 to 77 atoms): 35 to 158 s each on 16 vCPUs (AMD EPYC, Intel Xeon).", "searches for saddles and their ends with a learned potential, and not DFT (77 atoms): 19 s on one shared H100.", "rev-vdW-DF2 force constants of an adsorbate by finite differences in our DFT code (77 atoms): 445 s on 16 vCPUs (AMD EPYC)."]}